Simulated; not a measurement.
{"formula": "RbKGa2Pb2", "space_group": "P4mm", "property": "relaxed structure and formation energy", "method": {"name": "r²SCAN", "program": "our DFT code", "known_error": "On alloys and other crystals with few anions or none in our tests, it missed measured formation enthalpies by 0.05 eV per atom and volumes by 1.5% on average. Its competing phases and elements may have used any of our builds. Put on one zero, their energies agreed within 0.13 meV per atom in nine of ten, but about one magnetic run in fifty ended in another state."}, "notes": ["A learned potential took the relaxation's first steps, and DFT finished it. No distortion of lower symmetry was looked for, except any that an order of spins or orbitals brings, so the crystal may be unstable against one.", "The hull is built from a list of measured and predicted phases of these elements, in the same method. Most of those were relaxed by a learned potential and then loosely by DFT, which in a few left the potential's cell as it was.", "Without spin–orbit coupling, which lowers free atoms of Tl, Pb, Bi and Po, the cohesive energy is too high.", "The states at the Fermi level are averaged over about 0.1 eV.", "A label such as Pb1 counts that element's sites, in the structure's order.", "Our list of phases has no other structure of this formula, so none was compared."], "structure": {"cell": {"a": 4.76, "c": 8.745}, "sites": [["Rb", "1a", 0, 0, 0], ["K", "1b", 0.5, 0.5, 0.3394], ["Ga", "2c", 0.5, 0, 0.6565], ["Pb", "1a", 0, 0, 0.4583], ["Pb", "1b", 0.5, 0.5, 0.8525]], "relaxed_in": "r²SCAN", "before_relaxation": {"source": "a calculated one from the Open Quantum Materials Database", "space_group": "P4mm", "cell": {"a": 4.846, "c": 8.663}, "sites": [["Rb", "1a", 0, 0, 0], ["K", "1b", 0.5, 0.5, 0.3369], ["Ga", "2c", 0.5, 0, 0.6592], ["Pb", "1a", 0, 0, 0.4574], ["Pb", "1b", 0.5, 0.5, 0.8595]]}}, "values": {"formation_energy_eV_per_atom": -0.207, "energy_above_hull_meV_per_atom": 80, "cohesive_energy_eV_per_atom": 2.36, "band_gap_eV": 0.0, "states_at_fermi_level_per_eV_per_atom": 0.22, "unenhanced_sommerfeld_coefficient_mJ_per_K2_per_mol_of_atoms": 0.51, "density_g_per_cm3": 5.69, "volume_Å3_per_atom": 33.02, "magnetic_order": "none", "formation_energy_with_spin_orbit_eV_per_atom": -0.23, "band_gap_with_spin_orbit_eV": 0.0, "states_at_fermi_level_with_spin_orbit_per_eV_per_atom": 0.13, "dimensions_of_bonding": 3, "is_polar": true, "nearest_neighbours_Å": {"Ga–Pb": 2.93, "K–Pb": 3.52, "Rb–Pb": 3.6}, "neighbours": {"Rb": "5 Pb (4 at 3.60 and 1 at 4.01 Å), 4 Ga at 3.83 Å and 4 K at 4.49 Å [1 more Pb at 4.74 Å]", "K": "6 Pb (4 at 3.52, 1 at 4.26 and 1 at 4.49 Å), 4 Ga at 3.65 Å and 4 Rb at 4.49 Å", "Ga": "4 Pb (2 at 2.93 and 2 at 2.94 Å), 4 Ga at 3.37 Å, 2 K at 3.65 Å and 2 Rb at 3.83 Å", "Pb1": "4 Ga at 2.94 Å, 4 K at 3.52 Å and 1 Rb at 4.01 Å [1 more Rb at 4.74 Å]", "Pb2": "4 Ga at 2.93 Å, 4 Rb at 3.60 Å and 1 K at 4.26 Å [1 more K at 4.49 Å]"}, "lowest_mixture_of_other_formulas": [{"formula": "K3Ga13", "space_group": "Cmcm", "share_of_atoms": 0.41, "formation_energy_eV_per_atom": -0.215, "structure_is_from": "the Materials Project"}, {"formula": "RbPb", "space_group": "I4_1/acd", "share_of_atoms": 0.21, "formation_energy_eV_per_atom": -0.366, "structure_is_from": "the Materials Project"}, {"formula": "Rb4Pb9", "space_group": "P2_1/m", "share_of_atoms": 0.2, "formation_energy_eV_per_atom": -0.284, "structure_is_from": "the Materials Project"}, {"formula": "KPb", "space_group": "I4_1/acd", "share_of_atoms": 0.179, "formation_energy_eV_per_atom": -0.368, "structure_is_from": "the Materials Project"}], "energy_above_that_mixture_meV_per_atom": 80}, "notes_on_the_results": {"notes": ["The values with spin–orbit coupling rest on a further run, with no atom moved. All the others leave it out. In our tests on six compounds, our DFT code and VASP differed by 0.01 eV per atom on average in the coupling's effect on the formation energy. The coupling's change in the states at the Fermi level is only rough, above all near a band's edge, since its tetrahedra aren't corrected for the bands' curvature. The states vary steeply with energy near the Fermi level, so their average can be far from the density at that level itself.", "The formation energy is relative to bcc Rb, bcc K, α-Ga and fcc Pb.", "No moments survive from a start with parallel spins.", "Its electrons could fill whole bands, but these overlap the next by at least 1.03 eV."]}, "run_times": {"relaxation_and_ground_state": ["The learned potential PET-MAD, first guess at the structure, which DFT may not use (6 atoms): 9 s on 4 vCPUs (AMD EPYC).", "Our DFT code, r²SCAN single point, 4 runs (6 atoms): from 11 s (192 k-points, light settings) to 25 s (432 k-points) on 4 vCPUs (Intel Xeon), summing to 70 s.", "Our DFT code, r²SCAN relaxation (6 atoms, 192 k-points, 6 steps): 25 s on 4 vCPUs (Intel Xeon).", "Our DFT code, r²SCAN single point with band energies (6 atoms, 216 k-points, bands at 121 k-points): 39 s on 4 vCPUs (Intel Xeon).", "Our DFT code, r²SCAN single point with density of states (6 atoms, 108 k-points, 864-point k-mesh for the density of states): 23 s on 4 vCPUs (Intel Xeon).", "Our DFT code, r²SCAN+SOC single point with density of states (6 atoms, 108 k-points, 864-point k-mesh for the density of states): 29 s on 16 vCPUs (Intel Xeon).", "Together these used 19 vCPU-minutes."]}}